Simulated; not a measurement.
{"subject": "A step of wet etching: the Si–As bond of SiF₃–AsH₂, attacked in water by HF₂⁻, with 3 further water molecules", "context": "The cluster is a free molecule that stands for one site of arsenic-doped silicon, with no lattice to hold it. The etchant is met in buffered and dilute HF. Clusters and etchants are crossed systematically, so this needn't be a workable etch, and one step's rate isn't a film's etch rate.", "cluster_smiles": "F[Si:1](F)(F)[AsH2:2]", "etchant_smiles": "[F-:3].F", "numbered_atoms": "1 is the centre, 2 leaves it, and 3 or an atom like it attacks. Protons on N, O, S and halogens are free to move, so the names are of the starting forms.", "total_charge": -1, "method": {"search": "A learned potential (OrbMol-v2), with a correction for the solvent that we fitted to DFT, searched at random for the complexes, intermediates and saddles, with protons passing directly or by way of the other molecules. It kept only paths on which the named etchant breaks the named bond, though a water may bind the centre too, and which leave the cluster's other bonds whole. So an attack by another of the molecules, on another bond or on a capping group may be faster. Most of that search ran on a quicker network that we taught to copy the potential, which then refined the lowest. All structures are closed shells, so no path by way of radicals, or of the solid's own electrons and holes, was searched.", "structures_and_vibrations": "B3LYP-D4 in PySCF, in a C-PCM continuum of water with SMD's radii (but at least 2 Å for metals), then converged the lowest candidates, followed each saddle downhill to both its ends by relaxations in short steps, and gave the vibrations, by differences of its forces. Its basis is def2-SVP on H to F, and def2-TZVP on heavier atoms without the main groups' f functions, with diffuse functions on N, chalcogens and halogens. Every structure, vibration and energy here is from DFT or beyond. ", "energies": "Final energies are single points by PySCF, in the def2-TZVPD basis with density fitting, in SMD's continuum of water at 25 °C, with SMD18's radii for Br and I and at least 2 Å for each metal. Elements past Kr have def2's scalar-relativistic core potentials, and there is no other relativity, no spin–orbit coupling and no counterpoise correction. The second continuum is C-PCM, with 1.2 times the van der Waals radii (1.32 Å for H, and at least 2.4 Å for metals) and no surface tensions. The values in a vacuum are on the same structures. There most ions with two or more negative charges don't bind their last electrons, which only the basis holds in. CCSD(T) is a composite estimate of its basis limit in a vacuum, with ωB97M-V's solvation energy added: Hartree–Fock in quadruple zeta, MP2's correlation extrapolated from triple and quadruple zeta (both by PySCF), and Psi4's DLPNO-CCSD(T) less its local MP2 in triple zeta, with its normal cut-offs, but for a tight one on pairs and looser ones on triples. The bases are jun-cc-pV(n+d)Z for H, B to F and Al to Cl, cc-pwCVnZ for the d block, and aug-cc-pwCVnZ less its highest diffuse shell for the heavier p block, with core potentials from Cu on. The d block's outer cores and the heavier p block's d shells are correlated, and other cores are frozen. On 14 small reactions of ours, the local approximation was 0.014 eV (0.6% of their mean size) from canonical CCSD(T) on average, and at most 0.04 eV (3%), and bound every complex a little too weakly.", "charges_and_bond_orders": "Charges, Wiberg's bond orders (both in intrinsic atomic orbitals) and frontier levels are ωB97M-V's in SMD. Atoms are numbered by their lines in that point's own structure, and angles are in degrees.", "free_energies": "A free energy adds to each method's energy the zero-point and thermal terms of a rigid rotor and harmonic oscillator, with Grimme's free-rotor entropy for soft modes, at 1 mol/L. Each state is the lowest arrangement that was found for it, with no symmetry number or entropy of conformers, so values are for one bond. Changes of conformer and of hydrogen bonds, the moves of protons away from an intermediate's centre or within the reactants' and products' complexes, and a metal's uptake of water are all taken to be fast.", "barriers_and_rates": "The barrier is the largest rise in free energy along the path, from the separate reactants, their complex, or any intermediate that is reached before that rise's top. B3LYP-D4, with estimated thermal terms, judges which minima off the path are so reached. But where such a minimum seemed deep enough to raise the barrier, and its way in lay within about 30 kJ/mol of that top, ωB97M-V at 25 °C settles it for all methods. Every method's barrier is along the path that is lowest by ωB97M-V, which needn't be its own lowest. Rates are Eyring's, with no tunnelling or recrossing. The continuum is that of pure water at 25 °C at every temperature, which is a rough stand-in for a hot or concentrated bath, and its own entropy is counted in the energy. Bringing molecules together costs a gas's entropy here, so a barrier from the separate reactants probably grows too fast with temperature, by roughly 15 kJ/mol in 100 K, and these rates give no reliable activation energy."}, "known_errors": "These calculations missed their check against measurements, in every method. On 31 measured rates of molecules in water, ωB97M-V's barriers are 13 kJ/mol (17%) off on average, which is over a hundredfold in rate. It orders 49 of 53 clearly different pairs of molecules' rates rightly, but its differences are about as far off as the measured ones are large. Against 19 etch rates of Si, Ge and their compounds, each taken as one site's barrier, it's 27 kJ/mol (30%) off, and orders only 16 of 21 clear pairs rightly, so it doesn't predict selectivities. Its 22 activation energies are 30 kJ/mol (51%) too low on average. No molecule tested an oxidation, fluoride's attack on Si, or any bond of Si or Ge but Si–O, and nothing tested HfO₂, ZrO₂, a low-k film or any III–V compound but AlN. In our own tests, three new searches in place of the one, with an earlier and less thorough way of following them up, moved 102 barriers by 4 kJ/mol (6%) on average, 13 of them by over 10, and by at most 26. Converging and vibrating the structures again in a triple-zeta basis on every atom moved 21 smaller cases' barriers by 1.2 kJ/mol (1.4%) on average, and by at most 4. The forces leave out the grid's response. Adding it, on a finer grid, moved 34 structures' free energies by 0.3 kJ/mol on average (0.4% of a typical barrier), and by at most 3.", "separate_reactants": {"about": "The zero of every level is the cluster alone at 1 mol/L, and the etchant together with its waters at 1 mol/L, each in the continuum. The etchant's waters are arranged as in a further search, for forms with fewer hydrogen bonds, whose softer vibrations lower the free energy. ", "cluster": {"centre": "Si2", "centre's_charge": 1.74, "centre's_neighbours": [{"atoms": "Si2–As5", "group": "AsH₂, which leaves", "length_ang": 2.336, "bond_order": 1.01, "charge": -0.01}, {"atoms": "Si2–F1", "group": "F", "length_ang": 1.605, "bond_order": 0.64, "charge": -0.58, "hydrogen_bonds_accepted": 0, "angle_from_the_leaving_atom": 117}, {"atoms": "Si2–F3", "group": "F", "length_ang": 1.605, "bond_order": 0.64, "charge": -0.58, "hydrogen_bonds_accepted": 0, "angle_from_the_leaving_atom": 112}, {"atoms": "Si2–F4", "group": "F", "length_ang": 1.605, "bond_order": 0.64, "charge": -0.58, "hydrogen_bonds_accepted": 0, "angle_from_the_leaving_atom": 112}], "highest_filled_eV": -10.052, "lowest_empty_eV": 0.821}, "etchant_with_its_waters": {"molecules": "HF₂⁻ + 3 H₂O", "highest_filled_eV": -11.33, "imaginary_modes_counted_as_real_per_cm": ["52i"]}}, "mechanism": "associative: the centre takes a new group, and the bond breaks afterwards", "lowest_path_found": [{"point": "held point 1", "what": "No lower saddle was found for this part, in which Si2–F6 forms. In its place this is the structure relaxed with Si2–F6 held apart, from which DFT falls to the bonded side when it's let go.", "force_left_on_that_bond_eV_per_ang": 0.04, "free_energy_at_25_C_kJ_per_mol": {"ωB97M-V": 42.0, "PBE0-D3(BJ)": 40.9, "r²SCAN-D4": 35.9, "LC-ωPBE-D3(BJ)": 44.0, "ωB97M-V in C-PCM": 44.1}, "energy_without_thermal_terms_by_ωB97M-V_kJ_per_mol": -22.1, "centre": "Si2", "centre's_charge": 1.73, "centre's_neighbours": [{"atoms": "Si2–As5", "group": "AsH₂, which leaves", "length_ang": 2.34, "bond_order": 1.0, "charge": -0.02}, {"atoms": "Si2–F1", "group": "F", "length_ang": 1.604, "bond_order": 0.64, "charge": -0.57, "hydrogen_bonds_accepted": 0, "angle_from_the_leaving_atom": 118}, {"atoms": "Si2–F3", "group": "F", "length_ang": 1.602, "bond_order": 0.64, "charge": -0.57, "hydrogen_bonds_accepted": 0, "angle_from_the_leaving_atom": 114}, {"atoms": "Si2–F4", "group": "F", "length_ang": 1.609, "bond_order": 0.63, "charge": -0.58, "hydrogen_bonds_accepted": 0, "angle_from_the_leaving_atom": 110}, {"atoms": "Si2–F6", "group": "F", "length_ang": 3.279, "bond_order": 0, "charge": -0.64, "hydrogen_bonds_accepted": 2, "angle_from_the_leaving_atom": 78}]}, {"point": "intermediate 1", "what": "an adduct", "molecules": "AsSiH₂F₄⁻ + HF + 3 H₂O", "free_energy_at_25_C_kJ_per_mol": {"ωB97M-V": 1.0, "PBE0-D3(BJ)": 0.1, "r²SCAN-D4": -7.3, "LC-ωPBE-D3(BJ)": 3.6, "ωB97M-V in C-PCM": -6.3}, "energy_without_thermal_terms_by_ωB97M-V_kJ_per_mol": -80.6, "centre": "Si2", "centre's_charge": 1.75, "centre's_neighbours": [{"atoms": "Si2–As5", "group": "AsH₂, which leaves", "length_ang": 2.375, "bond_order": 0.9, "charge": -0.14}, {"atoms": "Si2–F1", "group": "F", "length_ang": 1.655, "bond_order": 0.57, "charge": -0.59, "hydrogen_bonds_accepted": 1, "angle_from_the_leaving_atom": 120}, {"atoms": "Si2–F3", "group": "F", "length_ang": 1.698, "bond_order": 0.51, "charge": -0.65, "hydrogen_bonds_accepted": 0, "angle_from_the_leaving_atom": 91}, {"atoms": "Si2–F4", "group": "F", "length_ang": 1.641, "bond_order": 0.59, "charge": -0.6, "hydrogen_bonds_accepted": 0, "angle_from_the_leaving_atom": 128}, {"atoms": "Si2–F6", "group": "F", "length_ang": 1.732, "bond_order": 0.47, "charge": -0.62, "hydrogen_bonds_accepted": 1, "angle_from_the_leaving_atom": 90}]}, {"point": "saddle 1", "what": "Between the two ends of its descents, Si2–F7 forms and H13 moves from F7 to O9.", "unstable_mode_per_cm": "115i", "that_mode_mostly_changes": ["Si2–F7", "O9–H13"], "free_energy_at_25_C_kJ_per_mol": {"ωB97M-V": 20.7, "PBE0-D3(BJ)": 24.6, "r²SCAN-D4": 11.8, "LC-ωPBE-D3(BJ)": 25.1, "ωB97M-V in C-PCM": 11.2}, "energy_without_thermal_terms_by_ωB97M-V_kJ_per_mol": -57.5, "centre": "Si2", "centre's_charge": 1.77, "centre's_neighbours": [{"atoms": "Si2–As5", "group": "AsH₂, which leaves", "length_ang": 2.429, "bond_order": 0.8, "charge": -0.19}, {"atoms": "Si2–F1", "group": "F", "length_ang": 1.655, "bond_order": 0.55, "charge": -0.63, "hydrogen_bonds_accepted": 0, "angle_from_the_leaving_atom": 102}, {"atoms": "Si2–F3", "group": "F", "length_ang": 1.712, "bond_order": 0.49, "charge": -0.61, "hydrogen_bonds_accepted": 1, "angle_from_the_leaving_atom": 89}, {"atoms": "Si2–F4", "group": "F", "length_ang": 1.685, "bond_order": 0.52, "charge": -0.64, "hydrogen_bonds_accepted": 0, "angle_from_the_leaving_atom": 89}, {"atoms": "Si2–F6", "group": "F", "length_ang": 1.666, "bond_order": 0.56, "charge": -0.62, "hydrogen_bonds_accepted": 0, "angle_from_the_leaving_atom": 161}, {"atoms": "Si2–F7", "group": "FH", "length_ang": 2.393, "bond_order": 0.14, "charge": -0.57, "hydrogen_bonds_accepted": 0, "angle_from_the_leaving_atom": 83}], "other_changing_bonds": [{"atoms": "F7–H13", "length_ang": 1.082, "bond_order": 0.47}, {"atoms": "O9–H13", "length_ang": 1.285, "bond_order": 0.36}]}, {"point": "intermediate 2", "what": "an adduct", "molecules": "AsSiH₂F₅²⁻ + H₃O⁺ + 2 H₂O", "free_energy_at_25_C_kJ_per_mol": {"ωB97M-V": 3.7, "PBE0-D3(BJ)": 7.4, "r²SCAN-D4": -7.6, "LC-ωPBE-D3(BJ)": 6.3, "ωB97M-V in C-PCM": 1.0}, "energy_without_thermal_terms_by_ωB97M-V_kJ_per_mol": -86.8, "centre": "Si2", "centre's_charge": 1.81, "centre's_neighbours": [{"atoms": "Si2–As5", "group": "AsH₂, which leaves", "length_ang": 2.496, "bond_order": 0.69, "charge": -0.29}, {"atoms": "Si2–F1", "group": "F", "length_ang": 1.703, "bond_order": 0.5, "charge": -0.66, "hydrogen_bonds_accepted": 0, "angle_from_the_leaving_atom": 93}, {"atoms": "Si2–F3", "group": "F", "length_ang": 1.741, "bond_order": 0.46, "charge": -0.62, "hydrogen_bonds_accepted": 1, "angle_from_the_leaving_atom": 90}, {"atoms": "Si2–F4", "group": "F", "length_ang": 1.704, "bond_order": 0.5, "charge": -0.66, "hydrogen_bonds_accepted": 0, "angle_from_the_leaving_atom": 90}, {"atoms": "Si2–F6", "group": "F", "length_ang": 1.696, "bond_order": 0.52, "charge": -0.65, "hydrogen_bonds_accepted": 0, "angle_from_the_leaving_atom": 177}, {"atoms": "Si2–F7", "group": "F", "length_ang": 1.774, "bond_order": 0.43, "charge": -0.61, "hydrogen_bonds_accepted": 1, "angle_from_the_leaving_atom": 89}]}, {"point": "saddle 2", "what": "Between the two ends of its descents, Si2–As5 breaks, H13 moves from O9 to O8 and H15 moves from O8 to As5.", "unstable_mode_per_cm": "950i", "that_mode_mostly_changes": ["O8–H15", "As5–H15"], "free_energy_at_25_C_kJ_per_mol": {"ωB97M-V": 13.4, "PBE0-D3(BJ)": 12.7, "r²SCAN-D4": -5.7, "LC-ωPBE-D3(BJ)": 11.3, "ωB97M-V in C-PCM": 9.8}, "energy_without_thermal_terms_by_ωB97M-V_kJ_per_mol": -65.1, "centre": "Si2", "centre's_charge": 1.85, "centre's_neighbours": [{"atoms": "Si2–As5", "group": "AsH₂, which leaves", "length_ang": 2.519, "bond_order": 0.6, "charge": -0.1}, {"atoms": "Si2–F1", "group": "F", "length_ang": 1.699, "bond_order": 0.51, "charge": -0.65, "hydrogen_bonds_accepted": 0, "angle_from_the_leaving_atom": 90}, {"atoms": "Si2–F3", "group": "F", "length_ang": 1.728, "bond_order": 0.47, "charge": -0.62, "hydrogen_bonds_accepted": 1, "angle_from_the_leaving_atom": 88}, {"atoms": "Si2–F4", "group": "F", "length_ang": 1.731, "bond_order": 0.47, "charge": -0.62, "hydrogen_bonds_accepted": 1, "angle_from_the_leaving_atom": 88}, {"atoms": "Si2–F6", "group": "F", "length_ang": 1.698, "bond_order": 0.5, "charge": -0.65, "hydrogen_bonds_accepted": 0, "angle_from_the_leaving_atom": 89}, {"atoms": "Si2–F7", "group": "F", "length_ang": 1.686, "bond_order": 0.53, "charge": -0.65, "hydrogen_bonds_accepted": 0, "angle_from_the_leaving_atom": 178}], "other_changing_bonds": [{"atoms": "As5–H15", "length_ang": 1.844, "bond_order": 0.47}, {"atoms": "O8–H13", "length_ang": 1.036, "bond_order": 0.64}, {"atoms": "O8–H15", "length_ang": 1.192, "bond_order": 0.44}, {"atoms": "O9–H13", "length_ang": 1.529, "bond_order": 0.2}]}, {"point": "the products' complex", "molecules": "SiH₂OF₅⁻ + AsH₃ + 2 H₂O", "free_energy_at_25_C_kJ_per_mol": {"ωB97M-V": -112.6, "PBE0-D3(BJ)": -90.7, "r²SCAN-D4": -114.2, "LC-ωPBE-D3(BJ)": -101.8, "ωB97M-V in C-PCM": -117.0}, "energy_without_thermal_terms_by_ωB97M-V_kJ_per_mol": -191.1, "centre": "Si2", "centre's_charge": 2.01, "centre's_neighbours": [{"atoms": "Si2–As5", "group": "AsH₃, which leaves", "length_ang": 4.463, "bond_order": 0, "charge": 0.12}, {"atoms": "Si2–F1", "group": "F", "length_ang": 1.679, "bond_order": 0.54, "charge": -0.64, "hydrogen_bonds_accepted": 0}, {"atoms": "Si2–F3", "group": "F", "length_ang": 1.688, "bond_order": 0.52, "charge": -0.65, "hydrogen_bonds_accepted": 0}, {"atoms": "Si2–F4", "group": "F", "length_ang": 1.687, "bond_order": 0.52, "charge": -0.65, "hydrogen_bonds_accepted": 0}, {"atoms": "Si2–F6", "group": "F", "length_ang": 1.687, "bond_order": 0.51, "charge": -0.65, "hydrogen_bonds_accepted": 0}, {"atoms": "Si2–F7", "group": "F", "length_ang": 1.72, "bond_order": 0.48, "charge": -0.62, "hydrogen_bonds_accepted": 1}, {"atoms": "Si2–O9", "group": "OH₂", "length_ang": 1.905, "bond_order": 0.39, "charge": -0.69, "hydrogen_bonds_accepted": 0}]}], "barrier": {"at_25_C_kJ_per_mol": {"ωB97M-V": 42.0, "PBE0-D3(BJ)": 40.9, "r²SCAN-D4": 35.9, "LC-ωPBE-D3(BJ)": 44.0, "ωB97M-V in C-PCM": 44.1}, "range_over_the_methods_kJ_per_mol": 8.2, "that_range_as_percent_of_ωB97M-V's_barrier": 20, "by_ωB97M-V_it_runs": "from the separate reactants to held point 1", "its_parts_by_ωB97M-V_kJ_per_mol": {"energy_in_a_vacuum": -15.9, "the_continuum": -6.2, "zero_point_energy": 6.2, "thermal_enthalpy": -3.5, "minus_T_times_entropy": 61.4}, "the_same_rise_by_the_structures'_B3LYP-D4_kJ_per_mol": 40.7}, "rates": [{"celsius": 25, "barrier_by_ωB97M-V_kJ_per_mol": 42.0, "log10_of_the_rate_per_second_with_1_mol_per_L_of_etchant": {"ωB97M-V": 5.4, "PBE0-D3(BJ)": 5.6, "r²SCAN-D4": 6.5, "LC-ωPBE-D3(BJ)": 5.1, "ωB97M-V in C-PCM": 5.1}, "log10_of_the_dilute_rate_constant_from_the_separate_reactants_by_ωB97M-V_L_per_mol_s": 5.4}, {"celsius": 80, "barrier_by_ωB97M-V_kJ_per_mol": 53.1, "log10_of_the_rate_per_second_with_1_mol_per_L_of_etchant": {"ωB97M-V": 5.0, "PBE0-D3(BJ)": 5.2, "r²SCAN-D4": 5.9, "LC-ωPBE-D3(BJ)": 4.7, "ωB97M-V in C-PCM": 4.7}}], "no_reactants'_complex": "By ωB97M-V at 25 °C, the lowest that was found lies above both the separate reactants and a saddle or held point that leads on from it, so it's left out, and the path starts from the separate reactants.", "another_path": {"mechanism": "associative: the centre takes a new group, and the bond breaks afterwards", "points": ["held point 1", "intermediate 1", {"point": "saddle 3", "what": "Between the two ends of its descents, Si2–O9 forms.", "unstable_mode_per_cm": "74i", "that_mode_mostly_changes": ["Si2–O9"], "free_energy_at_25_C_kJ_per_mol": {"ωB97M-V": 20.2, "PBE0-D3(BJ)": 24.5, "r²SCAN-D4": 14.2, "LC-ωPBE-D3(BJ)": 24.8, "ωB97M-V in C-PCM": 10.8}, "energy_without_thermal_terms_by_ωB97M-V_kJ_per_mol": -55.0, "centre": "Si2", "centre's_charge": 1.76, "centre's_neighbours": [{"atoms": "Si2–As5", "group": "AsH₂, which leaves", "length_ang": 2.415, "bond_order": 0.83, "charge": -0.18}, {"atoms": "Si2–F1", "group": "F", "length_ang": 1.724, "bond_order": 0.48, "charge": -0.61, "hydrogen_bonds_accepted": 1, "angle_from_the_leaving_atom": 87}, {"atoms": "Si2–F3", "group": "F", "length_ang": 1.662, "bond_order": 0.57, "charge": -0.62, "hydrogen_bonds_accepted": 0, "angle_from_the_leaving_atom": 154}, {"atoms": "Si2–F4", "group": "F", "length_ang": 1.687, "bond_order": 0.52, "charge": -0.64, "hydrogen_bonds_accepted": 0, "angle_from_the_leaving_atom": 91}, {"atoms": "Si2–F6", "group": "F", "length_ang": 1.647, "bond_order": 0.57, "charge": -0.62, "hydrogen_bonds_accepted": 0, "angle_from_the_leaving_atom": 106}, {"atoms": "Si2–O9", "group": "OH₂", "length_ang": 2.698, "bond_order": 0.1, "charge": -0.78, "hydrogen_bonds_accepted": 0, "angle_from_the_leaving_atom": 80}], "other_imaginary_modes_counted_as_real_per_cm": ["9i"]}, {"point": "intermediate 3", "what": "an adduct", "molecules": "AsSiH₄OF₄⁻ + HF + 2 H₂O", "free_energy_at_25_C_kJ_per_mol": {"ωB97M-V": 16.6, "PBE0-D3(BJ)": 19.0, "r²SCAN-D4": 6.1, "LC-ωPBE-D3(BJ)": 17.5, "ωB97M-V in C-PCM": 7.4}, "energy_without_thermal_terms_by_ωB97M-V_kJ_per_mol": -67.2, "centre": "Si2", "centre's_charge": 1.78, "centre's_neighbours": [{"atoms": "Si2–As5", "group": "AsH₂, which leaves", "length_ang": 2.476, "bond_order": 0.73, "charge": -0.25}, {"atoms": "Si2–F1", "group": "F", "length_ang": 1.724, "bond_order": 0.47, "charge": -0.62, "hydrogen_bonds_accepted": 1, "angle_from_the_leaving_atom": 89}, {"atoms": "Si2–F3", "group": "F", "length_ang": 1.685, "bond_order": 0.53, "charge": -0.64, "hydrogen_bonds_accepted": 0, "angle_from_the_leaving_atom": 175}, {"atoms": "Si2–F4", "group": "F", "length_ang": 1.696, "bond_order": 0.51, "charge": -0.65, "hydrogen_bonds_accepted": 0, "angle_from_the_leaving_atom": 92}, {"atoms": "Si2–F6", "group": "F", "length_ang": 1.682, "bond_order": 0.53, "charge": -0.64, "hydrogen_bonds_accepted": 0, "angle_from_the_leaving_atom": 92}, {"atoms": "Si2–O9", "group": "OH₂", "length_ang": 1.998, "bond_order": 0.34, "charge": -0.7, "hydrogen_bonds_accepted": 0, "angle_from_the_leaving_atom": 90}]}, {"point": "saddle 4", "what": "Between the two ends of its descents, Si2–As5 breaks, H14 moves from F7 to As5, H17 moves from O9 to O10 and H18 moves from O10 to F7.", "unstable_mode_per_cm": "813i", "that_mode_mostly_changes": ["F7–H14", "As5–H14"], "free_energy_at_25_C_kJ_per_mol": {"ωB97M-V": 23.1, "PBE0-D3(BJ)": 22.6, "r²SCAN-D4": 6.4, "LC-ωPBE-D3(BJ)": 15.3, "ωB97M-V in C-PCM": 14.9}, "energy_without_thermal_terms_by_ωB97M-V_kJ_per_mol": -46.9, "centre": "Si2", "centre's_charge": 1.84, "centre's_neighbours": [{"atoms": "Si2–As5", "group": "AsH₃, which leaves", "length_ang": 2.528, "bond_order": 0.59, "charge": -0.01}, {"atoms": "Si2–F1", "group": "F", "length_ang": 1.687, "bond_order": 0.51, "charge": -0.64, "hydrogen_bonds_accepted": 0, "angle_from_the_leaving_atom": 89}, {"atoms": "Si2–F3", "group": "F", "length_ang": 1.689, "bond_order": 0.51, "charge": -0.64, "hydrogen_bonds_accepted": 0, "angle_from_the_leaving_atom": 86}, {"atoms": "Si2–F4", "group": "F", "length_ang": 1.678, "bond_order": 0.53, "charge": -0.64, "hydrogen_bonds_accepted": 0, "angle_from_the_leaving_atom": 176}, {"atoms": "Si2–F6", "group": "F", "length_ang": 1.683, "bond_order": 0.53, "charge": -0.64, "hydrogen_bonds_accepted": 0, "angle_from_the_leaving_atom": 91}, {"atoms": "Si2–O9", "group": "OH₂", "length_ang": 1.881, "bond_order": 0.41, "charge": -0.72, "hydrogen_bonds_accepted": 0, "angle_from_the_leaving_atom": 87}], "other_changing_bonds": [{"atoms": "As5–H14", "length_ang": 1.724, "bond_order": 0.62}, {"atoms": "F7–H14", "length_ang": 1.237, "bond_order": 0.31}, {"atoms": "F7–H18", "length_ang": 1.656, "bond_order": 0.11}], "other_imaginary_modes_counted_as_real_per_cm": ["40i"]}, "the products' complex"], "barrier_at_25_C_kJ_per_mol": {"ωB97M-V": 42.0, "PBE0-D3(BJ)": 40.9, "r²SCAN-D4": 35.9, "LC-ωPBE-D3(BJ)": 44.0, "ωB97M-V in C-PCM": 44.1}}, "other_minima": [{"point": "intermediate 4", "what": "an adduct", "molecules": "AsSiH₃OF₃⁻ + 2 HF + 2 H₂O", "free_energy_at_25_C_kJ_per_mol": {"ωB97M-V": 20.1, "PBE0-D3(BJ)": 16.0, "r²SCAN-D4": 8.7, "LC-ωPBE-D3(BJ)": 17.1, "ωB97M-V in C-PCM": 4.4}, "energy_without_thermal_terms_by_ωB97M-V_kJ_per_mol": -49.6, "centre": "Si2", "centre's_charge": 1.73, "centre's_neighbours": [{"atoms": "Si2–As5", "group": "AsH₂, which leaves", "length_ang": 2.384, "bond_order": 0.88, "charge": -0.18}, {"atoms": "Si2–F1", "group": "F", "length_ang": 1.65, "bond_order": 0.58, "charge": -0.61, "hydrogen_bonds_accepted": 0, "angle_from_the_leaving_atom": 124}, {"atoms": "Si2–F3", "group": "F", "length_ang": 1.709, "bond_order": 0.49, "charge": -0.66, "hydrogen_bonds_accepted": 0, "angle_from_the_leaving_atom": 91}, {"atoms": "Si2–F4", "group": "F", "length_ang": 1.715, "bond_order": 0.49, "charge": -0.66, "hydrogen_bonds_accepted": 0, "angle_from_the_leaving_atom": 91}, {"atoms": "Si2–O9", "group": "OH", "length_ang": 1.694, "bond_order": 0.64, "charge": -0.82, "hydrogen_bonds_accepted": 1, "angle_from_the_leaving_atom": 121}], "imaginary_modes_counted_as_real_per_cm": ["12i"]}], "ways_into_side_wells": [{"from": "the reactants' complex", "to": "an adduct", "point": "saddle 5", "what": "Between the two ends of its descents, Si2–O9 forms and H17 moves from F6 to F7.", "unstable_mode_per_cm": "43i", "that_mode_mostly_changes": ["Si2–O9"], "free_energy_at_25_C_kJ_per_mol": {"ωB97M-V": 44.4, "PBE0-D3(BJ)": 42.3, "r²SCAN-D4": 39.0, "LC-ωPBE-D3(BJ)": 45.4, "ωB97M-V in C-PCM": 44.6}, "energy_without_thermal_terms_by_ωB97M-V_kJ_per_mol": -21.8, "centre": "Si2", "centre's_charge": 1.73, "centre's_neighbours": [{"atoms": "Si2–As5", "group": "AsH₂, which leaves", "length_ang": 2.339, "bond_order": 1.0, "charge": -0.02}, {"atoms": "Si2–F1", "group": "F", "length_ang": 1.61, "bond_order": 0.63, "charge": -0.58, "hydrogen_bonds_accepted": 0, "angle_from_the_leaving_atom": 110}, {"atoms": "Si2–F3", "group": "F", "length_ang": 1.604, "bond_order": 0.64, "charge": -0.58, "hydrogen_bonds_accepted": 0, "angle_from_the_leaving_atom": 114}, {"atoms": "Si2–F4", "group": "F", "length_ang": 1.604, "bond_order": 0.64, "charge": -0.57, "hydrogen_bonds_accepted": 0, "angle_from_the_leaving_atom": 118}, {"atoms": "Si2–O9", "group": "OH₂", "length_ang": 3.336, "bond_order": 0.03, "charge": -0.86, "hydrogen_bonds_accepted": 0, "angle_from_the_leaving_atom": 83}], "other_changing_bonds": [{"atoms": "F6–H17", "length_ang": 1.142, "bond_order": 0.41}, {"atoms": "F7–H17", "length_ang": 1.142, "bond_order": 0.41}]}, {"from": "an adduct", "to": "intermediate 4", "point": "saddle 6", "what": "Between the two ends of its descents, H16 moves from O9 to O10.", "unstable_mode_per_cm": "423i", "that_mode_mostly_changes": ["O9–H16", "O10–H16"], "free_energy_at_25_C_kJ_per_mol": {"ωB97M-V": 26.7, "PBE0-D3(BJ)": 18.2, "r²SCAN-D4": 8.8, "LC-ωPBE-D3(BJ)": 19.4, "ωB97M-V in C-PCM": 14.0}, "energy_without_thermal_terms_by_ωB97M-V_kJ_per_mol": -39.3, "centre": "Si2", "centre's_charge": 1.73, "centre's_neighbours": [{"atoms": "Si2–As5", "group": "AsH₂, which leaves", "length_ang": 2.382, "bond_order": 0.89, "charge": -0.17}, {"atoms": "Si2–F1", "group": "F", "length_ang": 1.651, "bond_order": 0.58, "charge": -0.61, "hydrogen_bonds_accepted": 0, "angle_from_the_leaving_atom": 118}, {"atoms": "Si2–F3", "group": "F", "length_ang": 1.707, "bond_order": 0.49, "charge": -0.66, "hydrogen_bonds_accepted": 0, "angle_from_the_leaving_atom": 91}, {"atoms": "Si2–F4", "group": "F", "length_ang": 1.711, "bond_order": 0.49, "charge": -0.66, "hydrogen_bonds_accepted": 0, "angle_from_the_leaving_atom": 91}, {"atoms": "Si2–O9", "group": "OH", "length_ang": 1.699, "bond_order": 0.63, "charge": -0.8, "hydrogen_bonds_accepted": 1, "angle_from_the_leaving_atom": 128}], "other_changing_bonds": [{"atoms": "O9–H16", "length_ang": 1.243, "bond_order": 0.38}, {"atoms": "O10–H16", "length_ang": 1.17, "bond_order": 0.45}]}, {"from": "intermediate 1", "to": "an adduct", "point": "saddle 7", "what": "Between the two ends of its descents, Si2–O9 forms and Si2–F6 breaks.", "unstable_mode_per_cm": "34i", "that_mode_mostly_changes": ["Si2–O9", "Si2–F6"], "free_energy_at_25_C_kJ_per_mol": {"ωB97M-V": 48.1, "PBE0-D3(BJ)": 51.8, "r²SCAN-D4": 44.4, "LC-ωPBE-D3(BJ)": 51.5, "ωB97M-V in C-PCM": 47.1}, "energy_without_thermal_terms_by_ωB97M-V_kJ_per_mol": -15.0, "centre": "Si2", "centre's_charge": 1.71, "centre's_neighbours": [{"atoms": "Si2–As5", "group": "AsH₂, which leaves", "length_ang": 2.344, "bond_order": 1.0, "charge": -0.01}, {"atoms": "Si2–F1", "group": "F", "length_ang": 1.616, "bond_order": 0.62, "charge": -0.57, "hydrogen_bonds_accepted": 1, "angle_from_the_leaving_atom": 111}, {"atoms": "Si2–F3", "group": "F", "length_ang": 1.601, "bond_order": 0.64, "charge": -0.57, "hydrogen_bonds_accepted": 0, "angle_from_the_leaving_atom": 120}, {"atoms": "Si2–F4", "group": "F", "length_ang": 1.609, "bond_order": 0.63, "charge": -0.58, "hydrogen_bonds_accepted": 0, "angle_from_the_leaving_atom": 114}, {"atoms": "Si2–F6", "group": "F", "length_ang": 3.278, "bond_order": 0, "charge": -0.63, "hydrogen_bonds_accepted": 2, "angle_from_the_leaving_atom": 72}, {"atoms": "Si2–O9", "group": "OH₂", "length_ang": 3.152, "bond_order": 0.04, "charge": -0.82, "hydrogen_bonds_accepted": 0, "angle_from_the_leaving_atom": 72}]}, {"from": "intermediate 3", "to": "an adduct", "point": "saddle 8", "what": "Between the two ends of its descents, Si2–F6 breaks and H17 moves from F7 to F6.", "unstable_mode_per_cm": "81i", "that_mode_mostly_changes": ["Si2–F6"], "free_energy_at_25_C_kJ_per_mol": {"ωB97M-V": 49.8, "PBE0-D3(BJ)": 53.8, "r²SCAN-D4": 38.7, "LC-ωPBE-D3(BJ)": 51.2, "ωB97M-V in C-PCM": 38.3}, "energy_without_thermal_terms_by_ωB97M-V_kJ_per_mol": -23.1, "centre": "Si2", "centre's_charge": 1.73, "centre's_neighbours": [{"atoms": "Si2–As5", "group": "AsH₂, which leaves", "length_ang": 2.405, "bond_order": 0.86, "charge": -0.17}, {"atoms": "Si2–F1", "group": "F", "length_ang": 1.647, "bond_order": 0.57, "charge": -0.62, "hydrogen_bonds_accepted": 0, "angle_from_the_leaving_atom": 107}, {"atoms": "Si2–F3", "group": "F", "length_ang": 1.681, "bond_order": 0.52, "charge": -0.64, "hydrogen_bonds_accepted": 0, "angle_from_the_leaving_atom": 91}, {"atoms": "Si2–F4", "group": "F", "length_ang": 1.682, "bond_order": 0.52, "charge": -0.64, "hydrogen_bonds_accepted": 0, "angle_from_the_leaving_atom": 91}, {"atoms": "Si2–F6", "group": "FH", "length_ang": 2.595, "bond_order": 0.1, "charge": -0.61, "hydrogen_bonds_accepted": 0, "angle_from_the_leaving_atom": 80}, {"atoms": "Si2–O9", "group": "OH₂", "length_ang": 1.791, "bond_order": 0.51, "charge": -0.7, "hydrogen_bonds_accepted": 0, "angle_from_the_leaving_atom": 156}], "other_changing_bonds": [{"atoms": "F6–H17", "length_ang": 1.093, "bond_order": 0.46}, {"atoms": "F7–H17", "length_ang": 1.199, "bond_order": 0.36}], "other_imaginary_modes_counted_as_real_per_cm": ["23i"]}, {"from": "intermediate 3", "to": "intermediate 4", "point": "saddle 9", "what": "Between the two ends of its descents, Si2–F6 breaks, H17 moves from F7 to F6 and H18 moves from O9 to O10.", "unstable_mode_per_cm": "164i", "that_mode_mostly_changes": ["Si2–F6", "F7–H17", "F6–H17"], "free_energy_at_25_C_kJ_per_mol": {"ωB97M-V": 60.8, "PBE0-D3(BJ)": 62.6, "r²SCAN-D4": 45.5, "LC-ωPBE-D3(BJ)": 62.6, "ωB97M-V in C-PCM": 51.2}, "energy_without_thermal_terms_by_ωB97M-V_kJ_per_mol": -19.8, "centre": "Si2", "centre's_charge": 1.72, "centre's_neighbours": [{"atoms": "Si2–As5", "group": "AsH₂, which leaves", "length_ang": 2.431, "bond_order": 0.81, "charge": -0.21}, {"atoms": "Si2–F1", "group": "F", "length_ang": 1.667, "bond_order": 0.54, "charge": -0.63, "hydrogen_bonds_accepted": 0, "angle_from_the_leaving_atom": 100}, {"atoms": "Si2–F3", "group": "F", "length_ang": 1.712, "bond_order": 0.48, "charge": -0.62, "hydrogen_bonds_accepted": 1, "angle_from_the_leaving_atom": 90}, {"atoms": "Si2–F4", "group": "F", "length_ang": 1.697, "bond_order": 0.51, "charge": -0.64, "hydrogen_bonds_accepted": 0, "angle_from_the_leaving_atom": 90}, {"atoms": "Si2–F6", "group": "FH", "length_ang": 2.272, "bond_order": 0.18, "charge": -0.58, "hydrogen_bonds_accepted": 0, "angle_from_the_leaving_atom": 81}, {"atoms": "Si2–O9", "group": "OH", "length_ang": 1.744, "bond_order": 0.59, "charge": -0.83, "hydrogen_bonds_accepted": 1, "angle_from_the_leaving_atom": 164}], "other_changing_bonds": [{"atoms": "F6–H17", "length_ang": 1.131, "bond_order": 0.42}, {"atoms": "F7–H17", "length_ang": 1.157, "bond_order": 0.39}, {"atoms": "O9–H18", "length_ang": 1.413, "bond_order": 0.25}, {"atoms": "O10–H18", "length_ang": 1.069, "bond_order": 0.58}]}], "net_reaction": {"about": "That bond's reaction with the neutral reagent, between separate molecules in the continuum with no explicit water, each at 1 mol/L but for water, which is pure. Against eight measured equilibria, ωB97M-V's net reactions are 28 kJ/mol (109%) too favourable for the four in which HF replaces a borate's OH, and 6 (47%) off on average for the rest. Against the NBS tables (Wagman et al., J. Phys. Chem. Ref. Data 11, Suppl. 2, 1982), ωB97M-V in SMD hydrates a lone HF 14 kJ/mol (43%) too weakly, and a water 4 kJ/mol (16%) too strongly, which by itself makes the side with HF too high.", "smiles": "F + F[Si](F)(F)[AsH2] >> F[Si](F)(F)F + [AsH3]", "free_energy_at_25_C_kJ_per_mol": {"ωB97M-V": -92.3, "PBE0-D3(BJ)": -80.8, "r²SCAN-D4": -97.6, "LC-ωPBE-D3(BJ)": -84.8, "CCSD(T)": -96.9, "ωB97M-V in C-PCM": -100.5}, "energy_without_thermal_terms_by_ωB97M-V_kJ_per_mol": -86.4}, "starts_in_the_search": 8631, "doubts": ["Some of these results are doubtful; see the notes after them."], "series": ["SiF₃ bound to a dopant, in which what changes is the group that leaves", "SiF₃–AsH₂ with each etchant"], "structures_ang": {"the separate cluster": ["F -1.300 -0.620 1.153", "Si 0.124 0.010 0.760", "F 0.195 1.382 1.590", "F 1.194 -0.956 1.465", "As 0.564 0.317 -1.513", "H 0.035 -1.090 -1.782", "H -0.812 0.956 -1.673"], "held point 1": ["F -1.069 2.408 1.282", "Si -1.268 1.810 -0.193", "F -1.393 0.226 0.012", "F -2.760 2.255 -0.597", "As 0.247 2.450 -1.856", "F 1.558 0.620 0.969", "F 0.549 -0.390 2.753", "O -0.207 -2.842 -0.815", "O 1.639 -0.857 -1.217", "O -0.757 -2.654 1.939", "H -0.405 3.829 -1.891", "H 1.273 2.862 -0.811", "H 1.037 0.105 1.887", "H 0.437 -2.112 -1.002", "H -1.003 -2.605 -1.315", "H 1.613 -0.285 -0.407", "H 1.376 -0.269 -1.942", "H -0.295 -1.838 2.229", "H -0.573 -2.714 0.975"], "intermediate 1": ["F 0.519 -1.860 -0.547", "Si 1.878 -1.038 -0.081", "F 2.630 -1.478 -1.538", "F 2.914 -1.987 0.768", "As 2.112 1.270 -0.591", "F 1.072 -0.641 1.400", "F -2.985 -0.806 1.365", "O -2.056 -0.884 -1.309", "O -1.355 1.780 -0.875", "O -1.221 0.807 1.659", "H 3.531 1.179 -1.128", "H 2.534 1.704 0.803", "H -2.230 -0.120 1.530", "H -1.186 -1.290 -1.145", "H -2.517 -0.969 -0.451", "H -0.415 1.866 -1.113", "H -1.605 0.872 -1.172", "H -0.375 0.307 1.637", "H -1.244 1.288 0.787"], "saddle 1": ["F 3.011 0.499 1.879", "Si 1.908 -0.387 1.020", "F 0.545 0.049 1.960", "F 2.982 -1.056 -0.093", "As 1.196 1.204 -0.672", "F 2.019 -1.778 1.930", "F 0.358 -1.829 -0.095", "O -2.087 0.606 1.478", "O -1.846 -1.108 -0.570", "O -1.481 0.543 -2.684", "H 2.593 1.683 -1.048", "H 0.950 2.375 0.274", "H -0.647 -1.497 -0.319", "H -1.155 0.471 1.752", "H -2.619 0.294 2.226", "H -1.797 -0.547 -1.391", "H -2.064 -0.477 0.170", "H -1.238 0.093 -3.508", "H -0.628 0.860 -2.310"], "intermediate 2": ["F 2.845 0.361 1.813", "Si 1.719 -0.640 1.020", "F 0.441 -0.041 2.040", "F 2.912 -1.262 -0.026", "As 1.177 1.118 -0.668", "F 2.007 -1.882 2.137", "F 0.529 -1.698 0.237", "O -2.073 0.588 1.422", "O -1.831 -1.072 -0.492", "O -1.452 0.369 -2.574", "H 2.591 1.584 -0.997", "H 0.910 2.298 0.261", "H -0.901 -1.382 -0.252", "H -1.138 0.472 1.717", "H -2.134 1.506 1.113", "H -1.736 -0.544 -1.372", "H -2.047 -0.378 0.244", "H -1.226 -0.135 -3.373", "H -0.592 0.741 -2.249"], "saddle 2": ["F 0.467 3.311 0.257", "Si 1.168 1.765 0.181", "F 0.309 1.303 1.607", "F 1.825 0.166 0.093", "As -0.797 0.923 -1.151", "F 1.955 2.151 -1.274", "F 2.487 2.267 1.105", "O -0.947 -2.063 -1.562", "O 0.604 -2.244 0.459", "O -0.997 -0.975 2.298", "H -2.044 1.439 -0.461", "H -0.912 1.796 -2.385", "H -0.300 -2.248 -0.775", "H -0.011 -1.942 1.174", "H -0.980 -0.872 -1.527", "H 1.150 -1.442 0.300", "H -0.481 -2.313 -2.381", "H -0.586 -0.114 2.062", "H -1.910 -0.908 1.980"], "the products' complex": ["F 3.193 1.567 -0.543", "Si 2.116 0.336 -0.167", "F 3.355 -0.793 0.041", "F 1.936 -0.143 -1.774", "As -1.536 0.059 2.384", "F 2.133 0.683 1.484", "F 0.776 1.400 -0.352", "O -0.885 -1.750 -1.545", "O 0.874 -1.042 0.268", "O -1.679 0.846 -1.369", "H -1.762 1.558 2.265", "H -2.995 -0.293 2.137", "H -0.517 -1.950 -2.420", "H -1.274 -0.842 -1.626", "H -0.804 1.123 -1.018", "H 0.267 -0.799 1.005", "H 0.270 -1.357 -0.480", "H -1.796 1.352 -2.187", "H -1.673 0.045 3.899"], "saddle 3": ["F 0.783 -1.009 -1.221", "Si 1.673 -1.277 0.231", "F 2.964 -0.544 -0.514", "F 2.503 -1.183 1.697", "As -0.448 -1.284 1.386", "F 2.027 -2.852 -0.094", "F -0.019 2.714 -1.224", "O -3.097 0.489 0.088", "O 1.420 1.361 0.739", "O -1.205 0.732 -1.845", "H -0.991 -2.491 0.628", "H -0.015 -2.118 2.586", "H -2.508 0.090 0.761", "H -1.937 0.630 -1.179", "H -3.321 1.363 0.447", "H 0.939 1.865 0.051", "H 2.346 1.622 0.620", "H -0.554 1.870 -1.519", "H -0.560 0.020 -1.638"], "intermediate 3": ["F 1.233 -0.657 -0.956", "Si 1.713 -0.624 0.700", "F 3.300 -0.389 0.185", "F 2.200 -0.324 2.297", "As -0.669 -0.788 1.357", "F 1.906 -2.293 0.786", "F -0.438 2.419 -0.831", "O -2.959 -0.682 -1.129", "O 1.530 1.360 0.555", "O -0.822 0.532 -2.194", "H -0.484 -1.727 2.545", "H -0.763 0.451 2.241", "H -2.469 -0.872 -0.294", "H -0.665 1.577 -1.484", "H -3.153 -1.555 -1.508", "H 1.523 1.782 1.431", "H 0.764 1.750 0.050", "H -0.089 -0.037 -1.860", "H -1.658 0.076 -1.890"], "saddle 4": ["F -2.118 -1.203 -0.502", "Si -1.787 -0.029 0.663", "F -1.242 1.121 1.773", "F -2.497 -0.947 1.876", "As -0.571 1.332 -1.087", "F -3.211 0.811 0.348", "F 2.342 1.617 -0.697", "O 0.773 -2.262 -1.148", "O -0.165 -0.937 0.952", "O 1.946 0.455 1.642", "H -1.218 2.696 -1.170", "H -0.919 0.854 -2.478", "H 0.215 -2.068 -1.919", "H 1.135 1.543 -0.953", "H 1.644 -1.902 -1.381", "H 0.164 -1.462 0.162", "H 0.624 -0.388 1.270", "H 2.194 0.895 0.786", "H 2.690 -0.125 1.862"], "intermediate 4": ["F 2.048 -1.861 -2.103", "Si 0.702 -1.760 -1.153", "F 1.586 -2.390 0.167", "F -0.169 -1.081 -2.465", "As -0.910 -3.505 -0.951", "F -1.368 3.285 0.976", "F 1.207 0.234 1.913", "O -0.161 2.313 2.829", "O 0.543 -0.306 -0.298", "O -0.795 1.791 -1.257", "H 0.093 -4.630 -0.740", "H -1.049 -3.771 -2.444", "H -1.049 2.346 -0.489", "H -0.848 2.887 1.762", "H 0.474 2.942 3.209", "H 0.025 0.443 -0.712", "H 0.377 1.546 2.507", "H 0.925 -0.032 0.930", "H -1.632 1.548 -1.682"], "saddle 5": ["F -0.160 -0.551 -4.193", "Si -0.458 -0.535 -2.611", "F -1.011 -2.013 -2.328", "F -1.727 0.436 -2.473", "As 1.495 0.008 -1.443", "F 1.810 -0.254 2.643", "F 0.762 1.774 2.637", "O -1.329 1.924 0.999", "O -1.760 -0.805 0.448", "O 0.582 -2.143 1.228", "H 1.699 1.182 -2.398", "H 0.711 0.839 -0.442", "H 1.108 -2.266 0.424", "H -1.003 2.313 0.173", "H -0.540 1.903 1.594", "H -0.936 -1.264 0.721", "H 1.287 0.760 2.640", "H -1.598 0.145 0.637", "H 1.070 -1.455 1.743"], "saddle 6": ["F -2.026 -1.108 -2.544", "Si -0.586 -0.490 -2.024", "F 0.011 -2.078 -1.830", "F -1.226 1.089 -2.175", "As 1.077 -0.017 -3.663", "F 0.513 -0.667 3.479", "F -0.348 1.461 3.426", "O -1.100 1.946 0.894", "O -0.469 -0.283 -0.342", "O 0.532 -1.789 1.255", "H 1.414 1.375 -3.148", "H 2.224 -0.683 -2.916", "H 1.457 -1.959 1.008", "H -0.598 2.710 0.570", "H -0.820 1.828 1.832", "H 0.058 -1.068 0.466", "H 0.057 0.466 3.460", "H -0.714 0.600 0.079", "H 0.543 -1.332 2.173"], "saddle 7": ["F -1.371 -0.457 -1.965", "Si 0.170 -0.154 -1.586", "F 0.235 1.445 -1.619", "F 0.977 -0.589 -2.908", "As 0.801 -1.307 0.354", "F -1.236 1.346 0.968", "F -2.365 -0.381 1.944", "O 1.265 2.234 1.264", "O 2.930 0.998 -0.593", "O -3.284 -1.906 -0.084", "H -0.196 -2.408 -0.004", "H 1.930 -1.979 -0.421", "H -2.755 -1.604 -0.838", "H 2.376 1.424 0.103", "H 0.347 1.874 1.198", "H 3.393 0.283 -0.132", "H -1.795 0.471 1.471", "H 1.532 2.072 2.181", "H -2.953 -1.364 0.669"], "saddle 8": ["F 0.971 -1.824 -1.911", "Si -0.024 -1.195 -0.758", "F 0.927 -1.600 0.569", "F -1.118 -0.469 -1.808", "As -1.615 -2.911 -0.203", "F -1.438 0.046 1.029", "F -0.253 0.920 2.785", "O -0.512 2.562 -1.462", "O 0.739 0.421 -0.651", "O 1.947 1.248 1.451", "H -0.567 -4.017 -0.099", "H -1.939 -3.256 -1.655", "H 1.182 1.140 2.081", "H -1.440 2.553 -1.175", "H -0.130 3.347 -1.037", "H 0.231 1.230 -0.982", "H -0.879 0.459 1.872", "H 1.277 0.693 0.181", "H 2.640 0.651 1.774"], "saddle 9": ["F 0.217 -1.310 -2.382", "Si -0.644 -0.502 -1.204", "F 0.286 -1.087 0.108", "F -1.702 0.296 -2.265", "As -2.350 -2.165 -0.722", "F -1.790 0.626 0.401", "F -0.805 1.855 2.060", "O 2.537 -0.419 1.501", "O 0.358 0.925 -1.170", "O 1.423 1.839 0.874", "H -1.390 -3.351 -0.645", "H -2.692 -2.458 -2.182", "H 0.609 1.930 1.469", "H 2.484 -0.689 2.431", "H 1.790 -0.871 1.055", "H 0.030 1.630 -1.747", "H -1.308 1.231 1.225", "H 1.000 1.473 -0.037", "H 1.949 1.047 1.231"]}, "notes_on_the_results": {"doubts": ["The highest point of the climb is held point 1, and no saddle, so the barrier is only a rough one."]}, "run_times": ["search by a learned potential (OrbMol-v2) plus a model of solvation, 3 runs (12 to 19 atoms): 138 to 1,313 s each on 16 vCPUs (AMD EPYC).", "convergence of saddles, with the descents to their ends, by B3LYP-D4 in C-PCM water, in PySCF, 10 runs (19 atoms): 357 to 752 s each on 8 vCPUs (AMD EPYC, Intel Xeon).", "relaxation of the lowest candidates by B3LYP-D4 in C-PCM water, in PySCF, 6 runs (19 atoms): 255 to 806 s each on 8 vCPUs (AMD EPYC, Intel Xeon).", "vibrations by B3LYP-D4 in C-PCM water, in PySCF, 16 runs (19 atoms): 304 to 595 s each on 16 vCPUs (AMD EPYC, Intel Xeon).", "def2-TZVPD single points in PySCF, in four functionals in SMD water, and in ωB97M-V also in C-PCM and a vacuum, 22 runs (2 to 19 atoms): 11 to 989 s each on 4 vCPUs (AMD EPYC, Intel Xeon).", "search by a learned potential (OrbMol-v2) plus a model of solvation, 4 runs (2 to 7 atoms): 11 to 22 s each on 4 vCPUs (AMD EPYC, Intel Xeon).", "relaxation of the lowest candidates by B3LYP-D4 in C-PCM water, in PySCF, 8 runs (2 to 12 atoms): 12 to 130 s each on 4 vCPUs (AMD EPYC, Intel Xeon).", "vibrations by B3LYP-D4 in C-PCM water, in PySCF, 7 runs (2 to 12 atoms): 7 to 189 s each on 4 vCPUs (AMD EPYC, Intel Xeon)."]}